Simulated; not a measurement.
{"series": "Loss of X from YCl2X as a radical, in the gas", "what_changes": "the ligand X", "about": "These values are gathered from the members' own records, and the series may have further members that aren't given here. A pair of members is compared in the methods that have both. The methods disagree on it if two put it in opposite orders, each by more than any stated margin, and it's otherwise too close to tell if one is within that margin. Signs are counted likewise. A percentage is null where the mean size is within the margin. Agreement between methods doesn't show that they're right.", "quantities": [{"quantity": "the reaction's enthalpy at 298 K, in kJ/mol", "methods_and_checks": ["Single points, in Gaussian bases, on PBE0-D3(BJ) structures, with shared vibrational and spin–orbit terms. CCSD(T) is in a triple-zeta basis, with MP2's correction to quadruple zeta. A member may never have been made. The check that follows covers only the members that are marked as within it. On 30 measured transition metals' bond enthalpies (nearly all to F, Cl or methyl, and none of them to Zr or Hf), ωB97M-V is off by a mean of 18 kJ/mol (4.8%), and passes the marks that were set beforehand."], "members": [{"member": "YHCl2 (X = H)", "ωB97M-V": 302.8, "PBE0-D3(BJ)": 281.6, "r²SCAN-D4": 286.9, "ωB97M(2)": 288.1, "CCSD(T)": 298.0}, {"member": "YMeCl2 (X = Me)", "ωB97M-V": 289.7, "PBE0-D3(BJ)": 274.7, "r²SCAN-D4": 264.3, "ωB97M(2)": 277.0, "CCSD(T)": 281.6}, {"member": "YEtCl2 (X = Et)", "ωB97M-V": 278.5, "PBE0-D3(BJ)": 264.2, "r²SCAN-D4": 256.1, "ωB97M(2)": 268.2, "CCSD(T)": 274.4}, {"member": "Y(nPr)Cl2 (X = nPr, propyl)", "ωB97M-V": 285.4, "PBE0-D3(BJ)": 269.9, "r²SCAN-D4": 262.1, "ωB97M(2)": 276.1, "CCSD(T)": 283.3}, {"member": "Y(iPr)Cl2 (X = iPr, isopropyl)", "ωB97M-V": 261.1, "PBE0-D3(BJ)": 244.9, "r²SCAN-D4": 238.8, "ωB97M(2)": 252.8, "CCSD(T)": 260.4}, {"member": "Y(iBu)Cl2 (X = iBu, isobutyl)", "ωB97M-V": 288.9, "PBE0-D3(BJ)": 273.7, "r²SCAN-D4": 266.0, "ωB97M(2)": 280.0, "CCSD(T)": 287.2}, {"member": "Y(tBu)Cl2 (X = tBu, tert-butyl)", "ωB97M-V": 248.1, "PBE0-D3(BJ)": 232.0, "r²SCAN-D4": 224.1, "ωB97M(2)": 241.6, "CCSD(T)": 250.7}, {"member": "Y(vinyl)Cl2 (X = vinyl, vinyl)", "ωB97M-V": 349.1, "PBE0-D3(BJ)": 330.4, "r²SCAN-D4": 323.7, "ωB97M(2)": 339.5, "CCSD(T)": 343.6}, {"member": "YPhCl2 (X = Ph)", "ωB97M-V": 341.1, "PBE0-D3(BJ)": 322.7, "r²SCAN-D4": 314.5, "ωB97M(2)": 333.7, "CCSD(T)": 339.0}, {"member": "Y(SiH3)Cl2 (X = SiH3, silyl)", "ωB97M-V": 244.1, "PBE0-D3(BJ)": 232.0, "r²SCAN-D4": 222.4, "ωB97M(2)": 230.6, "CCSD(T)": 240.1}, {"member": "YFCl2 (X = F)", "ωB97M-V": 664.2, "PBE0-D3(BJ)": 644.4, "r²SCAN-D4": 658.2, "ωB97M(2)": 651.3, "CCSD(T)": 657.2}, {"member": "YCl3 (X = Cl)", "ωB97M-V": 520.6, "PBE0-D3(BJ)": 509.0, "r²SCAN-D4": 516.1, "ωB97M(2)": 507.1, "CCSD(T)": 510.8}, {"member": "YCl2Br (X = Br)", "ωB97M-V": 446.3, "PBE0-D3(BJ)": 444.7, "r²SCAN-D4": 452.2, "ωB97M(2)": 444.5, "CCSD(T)": 450.6}, {"member": "YCl2I (X = I)", "ωB97M-V": 365.1, "PBE0-D3(BJ)": 367.1, "r²SCAN-D4": 369.7, "ωB97M(2)": 367.2, "CCSD(T)": 373.1}, {"member": "YCl2(NCO) (X = NCO, isocyanato)", "ωB97M-V": 516.2, "PBE0-D3(BJ)": 506.5, "r²SCAN-D4": 503.5, "ωB97M(2)": 510.8, "CCSD(T)": 514.6}, {"member": "YCl2(NH2) (X = NH2, amido)", "ωB97M-V": 428.6, "PBE0-D3(BJ)": 411.9, "r²SCAN-D4": 408.4, "ωB97M(2)": 418.8, "CCSD(T)": 422.1}, {"member": "YCl2(NHMe) (X = NHMe, methylamido)", "ωB97M-V": 393.1, "PBE0-D3(BJ)": 377.6, "r²SCAN-D4": 372.1, "ωB97M(2)": 386.5, "CCSD(T)": 393.2}, {"member": "YCl2(NHtBu) (X = NHtBu, tert-butylamido)", "ωB97M-V": 402.8, "PBE0-D3(BJ)": 386.7, "r²SCAN-D4": 381.1, "ωB97M(2)": 396.7, "CCSD(T)": 403.7}, {"member": "YCl2(NMe2) (X = NMe2, dimethylamido)", "ωB97M-V": 369.8, "PBE0-D3(BJ)": 355.7, "r²SCAN-D4": 348.9, "ωB97M(2)": 365.6, "CCSD(T)": 374.0}, {"member": "YCl2(NEtMe) (X = NEtMe, ethylmethylamido)", "ωB97M-V": 370.5, "PBE0-D3(BJ)": 355.9, "r²SCAN-D4": 349.1, "ωB97M(2)": 366.1, "CCSD(T)": 375.3}, {"member": "YCl2(NEt2) (X = NEt2, diethylamido)", "ωB97M-V": 372.5, "PBE0-D3(BJ)": 356.7, "r²SCAN-D4": 349.7, "ωB97M(2)": 368.2, "CCSD(T)": 378.1}, {"member": "YCl2(NiPr2) (X = NiPr2, diisopropylamido)", "ωB97M-V": 385.5, "PBE0-D3(BJ)": 368.2, "r²SCAN-D4": 360.7, "ωB97M(2)": 380.2, "CCSD(T)": 389.2}, {"member": "YCl2(hmds) (X = hmds, bis(trimethylsilyl)amido)", "ωB97M-V": 505.1, "PBE0-D3(BJ)": 487.8, "r²SCAN-D4": 480.8, "ωB97M(2)": 501.6, "CCSD(T)": 512.0}, {"member": "YCl2(OH) (X = OH, hydroxo)", "ωB97M-V": 545.9, "PBE0-D3(BJ)": 525.0, "r²SCAN-D4": 529.5, "ωB97M(2)": 537.0, "CCSD(T)": 542.1}, {"member": "YCl2(OMe) (X = OMe, methoxo)", "ωB97M-V": 489.6, "PBE0-D3(BJ)": 468.3, "r²SCAN-D4": 468.4, "ωB97M(2)": 485.9, "CCSD(T)": 495.9}, {"member": "YCl2(OEt) (X = OEt, ethoxo)", "ωB97M-V": 490.2, "PBE0-D3(BJ)": 468.9, "r²SCAN-D4": 468.5, "ωB97M(2)": 487.6, "CCSD(T)": 498.6}, {"member": "YCl2(OiPr) (X = OiPr, isopropoxo)", "ωB97M-V": 499.3, "PBE0-D3(BJ)": 478.2, "r²SCAN-D4": 477.3, "ωB97M(2)": 495.7, "CCSD(T)": 505.9}, {"member": "YCl2(OtBu) (X = OtBu, tert-butoxo)", "ωB97M-V": 501.9, "PBE0-D3(BJ)": 480.7, "r²SCAN-D4": 479.6, "ωB97M(2)": 498.6, "CCSD(T)": 509.0}, {"member": "YCl2(OSiMe3) (X = OSiMe3, trimethylsiloxo)", "ωB97M-V": 564.7, "PBE0-D3(BJ)": 543.7, "r²SCAN-D4": 542.0, "ωB97M(2)": 560.8, "CCSD(T)": 571.5}, {"member": "YCl2(SH) (X = SH, sulfanyl)", "ωB97M-V": 396.4, "PBE0-D3(BJ)": 387.5, "r²SCAN-D4": 389.0, "ωB97M(2)": 385.9, "CCSD(T)": 390.5}, {"member": "YCl2(SMe) (X = SMe, methanethiolato)", "ωB97M-V": 364.3, "PBE0-D3(BJ)": 355.7, "r²SCAN-D4": 355.9, "ωB97M(2)": 355.5, "CCSD(T)": 362.5}], "agreement": {"margin": 4.0, "all methods": {"on_each_member's_sign": {"agree": 31, "disagree": 0}, "on_each_pair's_order": {"agree": 437, "disagree": 8, "too_close_to_tell": 20}}, "PBE0-D3(BJ) against ωB97M-V": {"on_each_member's_sign": {"agree": 31, "disagree": 0}, "on_each_pair's_order": {"agree": 445, "disagree": 3, "too_close_to_tell": 17}, "mean_difference": -15.3, "mean_absolute_difference_as_percent_of_the_mean_size": 3.8, "mean_absolute_difference_in_changes_between_members_as_percent_of_their_mean_size": 4.8}, "r²SCAN-D4 against ωB97M-V": {"on_each_member's_sign": {"agree": 31, "disagree": 0}, "on_each_pair's_order": {"agree": 443, "disagree": 8, "too_close_to_tell": 14}, "mean_difference": -18.1, "mean_absolute_difference_as_percent_of_the_mean_size": 4.7, "mean_absolute_difference_in_changes_between_members_as_percent_of_their_mean_size": 7.0}, "ωB97M(2) against ωB97M-V": {"on_each_member's_sign": {"agree": 31, "disagree": 0}, "on_each_pair's_order": {"agree": 449, "disagree": 0, "too_close_to_tell": 16}, "mean_difference": -7.17, "mean_absolute_difference_as_percent_of_the_mean_size": 1.8, "mean_absolute_difference_in_changes_between_members_as_percent_of_their_mean_size": 3.8}, "CCSD(T) against ωB97M-V": {"on_each_member's_sign": {"agree": 31, "disagree": 0}, "on_each_pair's_order": {"agree": 445, "disagree": 0, "too_close_to_tell": 20}, "mean_difference": 0.219, "mean_absolute_difference_as_percent_of_the_mean_size": 1.2, "mean_absolute_difference_in_changes_between_members_as_percent_of_their_mean_size": 5.2}}}, {"quantity": "the length of the bond that breaks, in Å", "methods_and_checks": ["Relaxed in PBE0-D3(BJ), in the DFT code. On 33 measured gas-phase bond lengths, PBE0-D3(BJ) is off by a mean of 0.009 Å (0.5%), and passes the marks that were set beforehand."], "members": [{"member": "YHCl2 (X = H)", "PBE0-D3(BJ)": 1.965}, {"member": "YMeCl2 (X = Me)", "PBE0-D3(BJ)": 2.31}, {"member": "YEtCl2 (X = Et)", "PBE0-D3(BJ)": 2.285}, {"member": "Y(nPr)Cl2 (X = nPr, propyl)", "PBE0-D3(BJ)": 2.287}, {"member": "Y(iPr)Cl2 (X = iPr, isopropyl)", "PBE0-D3(BJ)": 2.266}, {"member": "Y(iBu)Cl2 (X = iBu, isobutyl)", "PBE0-D3(BJ)": 2.286}, {"member": "Y(tBu)Cl2 (X = tBu, tert-butyl)", "PBE0-D3(BJ)": 2.288}, {"member": "Y(vinyl)Cl2 (X = vinyl, vinyl)", "PBE0-D3(BJ)": 2.265}, {"member": "YPhCl2 (X = Ph)", "PBE0-D3(BJ)": 2.265}, {"member": "Y(SiH3)Cl2 (X = SiH3, silyl)", "PBE0-D3(BJ)": 2.892}, {"member": "YFCl2 (X = F)", "PBE0-D3(BJ)": 1.962}, {"member": "YCl3 (X = Cl)", "PBE0-D3(BJ)": 2.431}, {"member": "YCl2Br (X = Br)", "PBE0-D3(BJ)": 2.586}, {"member": "YCl2I (X = I)", "PBE0-D3(BJ)": 2.813}, {"member": "YCl2(NCO) (X = NCO, isocyanato)", "PBE0-D3(BJ)": 2.123}, {"member": "YCl2(NH2) (X = NH2, amido)", "PBE0-D3(BJ)": 2.097}, {"member": "YCl2(NHMe) (X = NHMe, methylamido)", "PBE0-D3(BJ)": 2.091}, {"member": "YCl2(NHtBu) (X = NHtBu, tert-butylamido)", "PBE0-D3(BJ)": 2.097}, {"member": "YCl2(NMe2) (X = NMe2, dimethylamido)", "PBE0-D3(BJ)": 2.09}, {"member": "YCl2(NEtMe) (X = NEtMe, ethylmethylamido)", "PBE0-D3(BJ)": 2.1}, {"member": "YCl2(NEt2) (X = NEt2, diethylamido)", "PBE0-D3(BJ)": 2.111}, {"member": "YCl2(NiPr2) (X = NiPr2, diisopropylamido)", "PBE0-D3(BJ)": 2.109}, {"member": "YCl2(hmds) (X = hmds, bis(trimethylsilyl)amido)", "PBE0-D3(BJ)": 2.152}, {"member": "YCl2(OH) (X = OH, hydroxo)", "PBE0-D3(BJ)": 1.974}, {"member": "YCl2(OMe) (X = OMe, methoxo)", "PBE0-D3(BJ)": 1.968}, {"member": "YCl2(OEt) (X = OEt, ethoxo)", "PBE0-D3(BJ)": 1.968}, {"member": "YCl2(OiPr) (X = OiPr, isopropoxo)", "PBE0-D3(BJ)": 1.967}, {"member": "YCl2(OtBu) (X = OtBu, tert-butoxo)", "PBE0-D3(BJ)": 1.965}, {"member": "YCl2(OSiMe3) (X = OSiMe3, trimethylsiloxo)", "PBE0-D3(BJ)": 1.986}, {"member": "YCl2(SH) (X = SH, sulfanyl)", "PBE0-D3(BJ)": 2.533}, {"member": "YCl2(SMe) (X = SMe, methanethiolato)", "PBE0-D3(BJ)": 2.51}]}]}